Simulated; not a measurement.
{"formula": "TiTaNb2", "space_group": "P4/mmm", "property": "electric field gradients and quadrupole couplings", "method": {"name": "r²SCAN", "program": "dft", "known_error": "In our tests on 74 crystals, none a known magnet or with a U, 83 quadrupole couplings lay typically 10% from the measured ones, but small ones can be far off, and in four salts with nearly degenerate d orbitals Fe's Mössbauer splittings were mostly 1.6 to 3 times too large."}, "notes": ["The gradients are for atoms at rest. Vzz is the tensor's principal value of largest size. A coupling is the size of eQVzz/h, for the isotope's tabulated quadrupole moment Q (Stone, IAEA, INDC(NDS)-0833, 2021).", "Spin–orbit coupling is left out, which can move the gradients at and beside Ta. In our tests it moved some heavy elements' by next to nothing, and Bi's in Bi₂Se₃ by over half.", "The gradients are those of the magnetic state, whose order, uneven filling of the orbitals or slight distortion can give a site a gradient or an asymmetry that the structure's symmetry forbids. Where it makes a site's atoms differ, the largest is given. An NQR line leaves out the hyperfine field of that order, which would split it.", "The remaining notes are on the crystal's structure and ground state.", "r²SCAN can give a metal moments that are too large, or that the real one lacks, and can choose the wrong order."], "caution": "Some of these results are doubtful; see the notes after them.", "structure": {"cell": {"a": 3.314, "c": 6.534}, "sites": [["Ti", "1a", 0, 0, 0], ["Ta", "1b", 0, 0, 0.5], ["Nb", "2h", 0.5, 0.5, 0.254]], "relaxed_in": "r²SCAN", "starting_structure": "a calculated one from the Alexandria database"}, "values": {"sites": {"Ti": {"Vzz_1e21_V_per_m2": 0.1, "asymmetry": 0.0, "isotope": "49Ti", "quadrupole_coupling_size_MHz": 0.571, "highest_NQR_line_MHz": 0.122}, "Ta": {"Vzz_1e21_V_per_m2": 2.23, "asymmetry": 0.0, "isotope": "181Ta", "quadrupole_coupling_size_MHz": 171, "highest_NQR_line_MHz": 36.6}, "Nb": {"Vzz_1e21_V_per_m2": -0.29, "asymmetry": 0.0, "Vzz_axis": "along c", "isotope": "93Nb", "quadrupole_coupling_size_MHz": 2.21, "highest_NQR_line_MHz": 0.368}}}, "ground_state": {"method": "r²SCAN", "program": "dft", "energy_above_hull_meV_per_atom": 55, "magnetic_order": "antiferromagnetic"}, "notes_on_the_results": {"notes": ["At Nb, a coarser mesh of k-points changes the gradient by 10%.", "By Löwdin's projections, Nb's d orbitals hold 4.46 electrons, and dxy + dx²−y² − (dxz + dyz)/2 − dz² is +0.01, with z along the axis of Vzz. These counts move charge from anions to cations, so they compare only between sites with like neighbours, and to about 0.03 electron. A positive imbalance makes Vzz more positive, but uneven p orbitals, which aren't counted, often outweigh it.", "At Ti and Ta, a coarser mesh of k-points may change the gradient by up to a quarter, or by 0.04 × 10²¹ V/m² where it is small."]}, "run_times": {"this_property": ["r²SCAN single point with electric field gradients, 2 runs (8 atoms, spin-polarised): 46 s (1,280 k-points) and 64 s (2,704 k-points) on 16 vCPUs (Intel Xeon).", "r²SCAN single point (8 atoms, 1,372 k-points, spin-polarised): 53 s on 16 vCPUs (Intel Xeon).", "Together these used 43 vCPU-minutes."]}}